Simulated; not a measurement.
{"material": "Hf on AlAs(110)", "family": "semiconductors under one contact", "design": {"semiconductor": "AlAs", "face": "(110)", "contact": "Hf"}, "name": "Hf on AlAs(110)", "semiconductor": "AlAs", "semiconductor_face": "(110)", "contact": "Hf", "contact_structure": "hcp", "contact_space_group": "P6_3/mmc", "spin": "none, so any magnetic order is left out", "terminating_element": null, "segregated_element": null, "method": "Periodic cells of alternating semiconductor and contact, each with two interfaces and its own orientation of the contact, which takes the strain. The learned potential PET-MAD chose each cell's endings and arrangement. Our DFT code then relaxed all but the semiconductor's middle in r²SCAN (PAW, 480 eV). A barrier joins r²SCAN's Fermi level to the bulk's HSE06 band edges through the electrostatic potential in that middle, with spin–orbit coupling in the valence edge. It and the interface energy are means of the cell's two interfaces. The interface energy is against the bulk semiconductor and the strained contact, whose strain energy is the learned potential's, at the chemical potentials given, which are in the middle of any range that is left free, and against the pure element for any added atoms. That with no reservoir has each cell at the potentials that favour it least, of those that the two crystals allow. A relaxation has settled once its forces are under 0.12 eV/Å and the next step promises under 0.03 eV, or once they are under 0.35 eV/Å and two steps have gained under 0.03 eV.", "check_against_measurements": {"summary": "The calculated electron barriers were compared with 84 published values, for cleanly laid metals and a few silicides on 16 semiconductors, and their difference between two semiconductors under one contact was 0.42 eV off (root mean square), or 0.38 eV without two partly finished cases. Diamond, SiC, GaN and ZnO were then set aside, as their barriers had been 0.6 to 1.2 eV off in separate checks of changing the contact, and on the other eleven it was 0.30 eV off, against 0.58 eV for predicting none, with barriers that were 0.16 eV too low on average, and nearly 0.4 eV on ZnS, ZnTe and CdTe. The difference between two contacts on one III–V crystal was worse than predicting none, and so was that between two nitrides or other such compounds on Si or Ge. On Ge, counting a later comparison, six of the seven contacts that were calculated under 0.35 eV measure 0.49 to 0.60. The ordered alloys, InAs, GaSb, AlSb, AlP, BP, BAs, BeTe, CdSe, the polar faces of CdS, compound contacts on any of these but Si and Ge, hole barriers, interface energies and the effect of changing the face are unchecked.", "properties": {"electron barrier": {"bar": "missed, with an error in a change of 0.42 eV, against a bar of 0.40 and 1.50 for predicting no change, once two partly finished cases are counted", "least_change_taken_as_resolved": "0.45 eV"}}, "failed": {"a barrier's change between two contacts on one III–V crystal": "an error in a change of 0.22 eV, against a bar of 0.40 and 0.17 for predicting no change", "a barrier's change between two nitrides or other such compounds on Si or Ge": "an error in a change of 0.36 eV, against a bar of 0.40 and 0.26 for predicting no change"}}, "notes": ["arsenic's chemical potential is against its layers as r²SCAN relaxed them, which lie much further apart than in grey arsenic", "every interface is clean and at 0 K; the search lets the outer 3 to 4 Å of each crystal mix, which for a reactive metal can take up most or all of the contact, as that may be only 11 Å thick", "the search is short and can miss the lowest arrangement, and the barriers have no image lowering or band bending", "the k-mesh is shifted to leave out the zone's centre, so states at a band's very edge aren't sampled; a negative barrier means that the Fermi level lies in the band, and its size is rough", "VASP supplied the band edges' small steps from the k-mesh to the true extrema, and the spin–orbit shift"], "caution": "Some of these results are doubtful; see the notes after them.", "electron_barrier_eV": 0.56, "hole_barrier_eV": 1.44, "hse06_band_gap_eV": 1.99, "interface_energy_J_per_m2": -0.02, "interface_energy_with_no_reservoir_J_per_m2": 0.28, "values_are": "means over the cells", "cells_without_a_result": 0, "barrier_standard_error_eV": 0.1, "barrier_standard_error_is": "from the 0.14 eV by which such a contact's cells usually scatter", "chemical_potentials_against_the_elements_eV": {"Al": -0.63, "As": -0.63, "Hf": 0.0}, "cells": [{"contact_face": "(0001)", "contact_strains_percent": [2.5, 0.4], "area_angstrom2": 91.1, "formula": "Al47As53Hf59", "electron_barrier_eV": 0.62, "hole_barrier_eV": 1.37, "interface_energy_J_per_m2": -0.15, "rough_electron_barriers_at_the_semiconductors_upper_and_lower_faces_from_the_field_in_its_middle_eV": [0.5, 0.74], "depth_of_the_deepest_atom_whose_bonding_differs_from_the_bulks_angstrom": 4.1, "k_mesh": [6, 2, 1], "largest_force_eV_per_angstrom": 0.083, "relaxation_settled": true, "thickest_mixed_layer_angstrom": 2.7, "contact_atoms": 59, "contact_atoms_over_3.6_angstrom_from_the_semiconductors": 30, "structure_from_the_learned_potential": {"lattice_angstrom": [[0.0, 5.676, 0.0], [-16.055, 0.0, 0.0], [-5.879, -1.757, 39.485]], "species": ["Hf", "Hf", "Hf", "Hf", "Hf", "Hf", "Hf", "Hf", "Hf", "Hf", "As", "As", "As", "As", "As", "Hf", "Hf", "Hf", "Hf", "Hf", "Hf", "As", "Hf", "Hf", "As", "As", "Al", "Al", "As", "Al", "Al", "Al", "Al", "Al", "Al", "As", "As", "As", "As", "Al", "As", "Al", "As", "Al", "As", "Al", "As", "Al", "As", "Al", "As", "Al", "As", "Al", "As", "Al", "As", "Al", "As", "Al", "As", "Al", "As", "Al", "As", "Al", "As", "Al", "As", "Al", "As", "Al", "As", "Al", "As", "Al", "As", "Al", "As", "Al", "As", "Al", "As", "Al", "As", "Al", "As", "Al", "As", "Al", "As", "Al", "As", "Al", "As", "As", "As", "As", "As", "Al", "Al", "Al", "Al", "Al", "Al", "Al", "As", "As", "As", "Al", "As", "Hf", "Al", "As", "Al", "Al", "As", "As", "As", "Hf", "Hf", "Hf", "Hf", "Hf", "Hf", "Hf", "Hf", "Hf", "Hf", "Hf", "Hf", "Hf", "Hf", "Hf", "Hf", "Hf", "Hf", "Hf", "Hf", "Hf", "Hf", "Hf", "Hf", "Hf", "Hf", "Hf", "Hf", "Hf", "Hf", "Hf", "Hf", "Hf", "Hf", "Hf", "Hf", "Hf", "Hf", "Hf", "Hf"], "cartesian_positions_angstrom": [[-1.954, 4.908, -15.223], [-8.475, 5.038, -15.103], [-11.545, 5.036, -15.097], [-14.71, 4.743, -15.148], [-5.298, 4.748, -15.146], [-13.367, 1.903, -15.101], [-6.646, 1.907, -15.091], [-0.461, 2.119, -15.118], [-3.503, 2.111, -15.113], [-9.996, 2.041, -14.628], [-4.694, 0.711, -13.101], [-12.684, 3.603, -13.075], [-15.361, 0.701, -13.109], [-7.367, 3.6, -13.072], [-2.001, 3.373, -12.964], [-10.022, 4.688, -12.335], [-2.001, 0.569, -12.338], [-15.356, 3.468, -12.314], [-4.699, 3.46, -12.305], [-12.794, 0.608, -12.264], [-7.263, 0.615, -12.262], [-10.027, 1.855, -11.916], [-12.033, 3.199, -10.419], [-8.018, 3.201, -10.416], [-14.388, 1.906, -10.227], [-5.674, 1.901, -10.22], [-15.889, 5.494, -10.242], [-4.166, 5.492, -10.236], [-2.002, 1.318, -9.947], [-8.696, 0.36, -9.818], [-11.382, 0.354, -9.809], [-10.027, 2.351, -8.319], [-2.004, 2.856, -8.017], [-14.107, 2.898, -7.974], [-5.959, 2.902, -7.968], [-8.085, 4.229, -8.002], [-11.98, 4.224, -8.0], [-16.072, 4.319, -8.044], [-3.99, 4.317, -8.039], [-12.041, 0.0, -6.021], [-14.048, 1.419, -6.021], [-8.028, 0.0, -6.021], [-10.034, 1.419, -6.021], [-4.014, 0.0, -6.021], [-6.021, 1.419, -6.021], [0.0, 0.0, -6.021], [-2.007, 1.419, -6.021], [-10.034, 2.838, -4.014], [-12.041, 4.257, -4.014], [-6.021, 2.838, -4.014], [-8.028, 4.257, -4.014], [-2.007, 2.838, -4.014], [-4.014, 4.257, -4.014], [-14.048, 2.838, -4.014], [0.0, 4.257, -4.014], [-8.028, 0.0, -2.007], [-10.034, 1.419, -2.007], [-4.014, 0.0, -2.007], [-6.021, 1.419, -2.007], [0.0, 0.0, -2.007], [-2.007, 1.419, -2.007], [-12.041, 0.0, -2.007], [-14.048, 1.419, -2.007], [-6.021, 2.838, 0.0], [-8.028, 4.257, 0.0], [-2.007, 2.838, 0.0], [-4.014, 4.257, 0.0], [-14.048, 2.838, 0.0], [0.0, 4.257, 0.0], [-10.034, 2.838, 0.0], [-12.041, 4.257, 0.0], [-4.014, 0.0, 2.007], [-6.021, 1.419, 2.007], [0.0, 0.0, 2.007], [-2.007, 1.419, 2.007], [-12.041, 0.0, 2.007], [-14.048, 1.419, 2.007], [-8.028, 0.0, 2.007], [-10.034, 1.419, 2.007], [-2.007, 2.838, 4.014], [-4.014, 4.257, 4.014], [-14.048, 2.838, 4.014], [0.0, 4.257, 4.014], [-10.034, 2.838, 4.014], [-12.041, 4.257, 4.014], [-6.021, 2.838, 4.014], [-8.028, 4.257, 4.014], [0.0, 0.0, 6.021], [-2.007, 1.419, 6.021], [-12.041, 0.0, 6.021], [-14.048, 1.419, 6.021], [-8.028, 0.0, 6.021], [-10.034, 1.419, 6.021], [-4.014, 0.0, 6.021], [-6.021, 1.419, 6.021], [-16.049, 4.142, 7.988], [-8.037, 4.282, 8.038], [-4.015, 4.259, 8.044], [-12.06, 4.291, 8.114], [-6.036, 2.884, 7.96], [-10.058, 2.88, 7.989], [-2.041, 2.811, 8.006], [-13.999, 2.758, 8.068], [-8.008, 5.79, 9.964], [-15.933, 5.45, 9.989], [-4.061, 5.679, 10.035], [-5.99, 1.528, 9.981], [-1.983, 1.361, 10.023], [-10.021, 1.51, 10.018], [-12.003, 5.692, 10.181], [-14.058, 1.409, 10.157], [-0.001, 1.936, 11.915], [-6.099, 2.781, 12.092], [-7.912, 4.655, 12.139], [-9.744, 2.796, 12.097], [-2.965, 2.317, 12.153], [-4.166, 4.656, 12.272], [-15.959, 4.588, 12.374], [-11.647, 4.566, 12.374], [-6.196, 0.261, 14.124], [-9.534, 0.287, 14.144], [-14.305, 3.168, 14.254], [-12.764, 0.395, 14.338], [-2.923, 0.396, 14.335], [-1.35, 3.128, 14.368], [-7.874, 3.009, 14.334], [-4.576, 3.007, 14.451], [-15.863, 0.491, 14.558], [-11.156, 3.032, 14.51], [-7.853, 1.17, 16.704], [-4.673, 1.156, 16.789], [-12.754, 4.163, 16.814], [-6.263, 4.079, 16.757], [-9.435, 4.085, 16.772], [-11.039, 1.146, 16.805], [-2.996, 4.138, 16.84], [-15.868, 4.091, 16.876], [-14.207, 1.366, 16.9], [-1.49, 1.307, 16.938], [-7.854, 3.086, 19.321], [-6.257, 0.246, 19.308], [-11.067, 3.121, 19.316], [-9.453, 0.25, 19.317], [-14.28, 3.129, 19.406], [-12.685, 0.293, 19.402], [-1.427, 3.133, 19.406], [-15.875, 0.311, 19.454], [-4.646, 3.111, 19.321], [-3.03, 0.287, 19.401], [-7.853, 1.237, 21.828], [-6.211, 4.097, 21.859], [-11.055, 1.234, 21.852], [-9.49, 4.093, 21.868], [-14.289, 1.24, 22.02], [-12.658, 4.057, 21.869], [-1.413, 1.245, 22.024], [-15.885, 4.169, 21.923], [-4.654, 1.232, 21.85], [-3.045, 4.053, 21.869]]}, "structure_relaxed_in_r2scan": {"lattice_angstrom": [[0.0, 5.676, 0.0], [-16.055, 0.0, 0.0], [-5.834, -1.772, 39.385]], "species": ["Hf", "Hf", "Hf", "Hf", "Hf", "Hf", "Hf", "Hf", "Hf", "Hf", "As", "As", "As", "As", "As", "Hf", "Hf", "Hf", "Hf", "Hf", "Hf", "As", "Hf", "Hf", "As", "As", "Al", "Al", "As", "Al", "Al", "Al", "Al", "Al", "Al", "As", "As", "As", "As", "Al", "As", "Al", "As", "Al", "As", "Al", "As", "Al", "As", "Al", "As", "Al", "As", "Al", "As", "Al", "As", "Al", "As", "Al", "As", "Al", "As", "Al", "As", "Al", "As", "Al", "As", "Al", "As", "Al", "As", "Al", "As", "Al", "As", "Al", "As", "Al", "As", "Al", "As", "Al", "As", "Al", "As", "Al", "As", "Al", "As", "Al", "As", "Al", "As", "As", "As", "As", "As", "Al", "Al", "Al", "Al", "Al", "Al", "Al", "As", "As", "As", "Al", "As", "Hf", "Al", "As", "Al", "Al", "As", "As", "As", "Hf", "Hf", "Hf", "Hf", "Hf", "Hf", "Hf", "Hf", "Hf", "Hf", "Hf", "Hf", "Hf", "Hf", "Hf", "Hf", "Hf", "Hf", "Hf", "Hf", "Hf", "Hf", "Hf", "Hf", "Hf", "Hf", "Hf", "Hf", "Hf", "Hf", "Hf", "Hf", "Hf", "Hf", "Hf", "Hf", "Hf", "Hf", "Hf", "Hf"], "cartesian_positions_angstrom": [[-1.99, 4.85, -15.266], [-8.492, 5.04, -15.085], [-11.552, 5.026, -15.082], [-14.717, 4.771, -15.087], [-5.336, 4.773, -15.093], [-13.377, 1.911, -15.094], [-6.663, 1.912, -15.085], [-0.477, 2.046, -15.148], [-3.516, 2.05, -15.149], [-10.026, 2.057, -14.646], [-4.696, 0.733, -13.082], [-12.733, 3.626, -13.059], [-15.358, 0.736, -13.08], [-7.328, 3.626, -13.059], [-2.002, 3.368, -12.968], [-10.028, 4.668, -12.252], [-2.002, 0.504, -12.347], [-15.364, 3.439, -12.258], [-4.695, 3.438, -12.26], [-12.717, 0.607, -12.274], [-7.338, 0.606, -12.272], [-10.031, 1.874, -11.907], [-12.058, 3.169, -10.366], [-8.007, 3.168, -10.368], [-14.346, 1.823, -10.228], [-5.715, 1.828, -10.229], [-15.913, 5.465, -10.204], [-4.156, 5.466, -10.206], [-2.006, 1.263, -9.93], [-8.706, 0.318, -9.778], [-11.357, 0.319, -9.778], [-10.034, 2.266, -8.377], [-2.006, 2.845, -8.033], [-14.099, 2.88, -7.986], [-5.968, 2.881, -7.986], [-8.069, 4.226, -7.99], [-11.999, 4.23, -7.991], [-16.07, 4.293, -8.016], [-3.997, 4.294, -8.016], [-12.041, 0.0, -6.021], [-14.048, 1.419, -6.021], [-8.028, 0.0, -6.021], [-10.034, 1.419, -6.021], [-4.014, 0.0, -6.021], [-6.021, 1.419, -6.021], [0.0, 0.0, -6.021], [-2.007, 1.419, -6.021], [-10.034, 2.838, -4.014], [-12.041, 4.257, -4.014], [-6.021, 2.838, -4.014], [-8.028, 4.257, -4.014], [-2.007, 2.838, -4.014], [-4.014, 4.257, -4.014], [-14.048, 2.838, -4.014], [0.0, 4.257, -4.014], [-8.028, 0.0, -2.007], [-10.034, 1.419, -2.007], [-4.014, 0.0, -2.007], [-6.021, 1.419, -2.007], [0.0, 0.0, -2.007], [-2.007, 1.419, -2.007], [-12.041, 0.0, -2.007], [-14.048, 1.419, -2.007], [-6.021, 2.838, 0.0], [-8.028, 4.257, 0.0], [-2.007, 2.838, 0.0], [-4.014, 4.257, 0.0], [-14.048, 2.838, 0.0], [0.0, 4.257, 0.0], [-10.034, 2.838, 0.0], [-12.041, 4.257, 0.0], [-4.014, 0.0, 2.007], [-6.021, 1.419, 2.007], [0.0, 0.0, 2.007], [-2.007, 1.419, 2.007], [-12.041, 0.0, 2.007], [-14.048, 1.419, 2.007], [-8.028, 0.0, 2.007], [-10.034, 1.419, 2.007], [-2.007, 2.838, 4.014], [-4.014, 4.257, 4.014], [-14.048, 2.838, 4.014], [0.0, 4.257, 4.014], [-10.034, 2.838, 4.014], [-12.041, 4.257, 4.014], [-6.021, 2.838, 4.014], [-8.028, 4.257, 4.014], [0.0, 0.0, 6.021], [-2.007, 1.419, 6.021], [-12.041, 0.0, 6.021], [-14.048, 1.419, 6.021], [-8.028, 0.0, 6.021], [-10.034, 1.419, 6.021], [-4.014, 0.0, 6.021], [-6.021, 1.419, 6.021], [-16.042, 4.164, 7.985], [-8.05, 4.284, 8.025], [-4.007, 4.269, 8.032], [-12.069, 4.288, 8.1], [-6.036, 2.9, 7.964], [-10.069, 2.873, 8.009], [-2.024, 2.824, 8.02], [-14.012, 2.755, 8.085], [-8.025, 5.786, 9.967], [-15.96, 5.48, 9.993], [-4.068, 5.72, 10.006], [-6.018, 1.526, 9.953], [-1.984, 1.391, 10.031], [-10.051, 1.481, 10.018], [-12.028, 5.662, 10.192], [-14.055, 1.413, 10.152], [0.063, 1.891, 12.017], [-6.002, 2.803, 12.05], [-7.917, 4.575, 12.081], [-9.796, 2.78, 12.093], [-2.838, 2.448, 12.171], [-4.151, 4.661, 12.196], [-15.966, 4.586, 12.386], [-11.754, 4.439, 12.364], [-6.163, 0.19, 14.08], [-9.498, 0.207, 14.108], [-14.198, 3.164, 14.219], [-12.724, 0.42, 14.261], [-2.869, 0.382, 14.245], [-1.226, 3.084, 14.437], [-7.851, 2.926, 14.257], [-4.526, 2.98, 14.438], [-15.806, 0.4, 14.688], [-11.143, 2.996, 14.574], [-7.811, 1.092, 16.601], [-4.674, 0.969, 16.686], [-12.809, 4.249, 16.774], [-6.287, 3.998, 16.688], [-9.324, 4.035, 16.694], [-10.942, 0.973, 16.731], [-2.872, 4.154, 16.76], [-15.83, 3.905, 16.913], [-14.027, 1.43, 16.851], [-1.614, 1.294, 16.898], [-7.828, 3.062, 19.254], [-6.212, 0.196, 19.227], [-11.041, 3.072, 19.17], [-9.439, 0.195, 19.237], [-14.243, 3.103, 19.397], [-12.653, 0.305, 19.362], [-1.411, 3.111, 19.39], [-15.83, 0.33, 19.281], [-4.613, 3.047, 19.199], [-3.016, 0.257, 19.352], [-7.82, 1.124, 21.709], [-6.138, 4.036, 21.811], [-11.022, 1.247, 21.811], [-9.518, 4.03, 21.815], [-14.299, 1.201, 21.991], [-12.594, 4.006, 21.8], [-1.353, 1.202, 21.986], [-15.86, 4.215, 21.9], [-4.64, 1.236, 21.815], [-3.049, 3.994, 21.813]]}}, {"contact_face": "(10-11)", "contact_strains_percent": [0.4, -1.4], "area_angstrom2": 91.1, "formula": "Al47As52Hf49", "electron_barrier_eV": 0.49, "hole_barrier_eV": 1.5, "interface_energy_J_per_m2": 0.1, "k_mesh": [4, 4, 1], "largest_force_eV_per_angstrom": 0.044, "relaxation_settled": true, "thickest_mixed_layer_angstrom": 0.5, "contact_atoms": 49, "contact_atoms_over_3.6_angstrom_from_the_semiconductors": 20, "structure_from_the_learned_potential": {"lattice_angstrom": [[8.028, 5.676, 0.0], [-8.028, 5.676, 0.0], [0.055, -2.417, 36.444]], "species": ["Hf", "Hf", "Hf", "Hf", "Hf", "Hf", "Hf", "Hf", "Hf", "Hf", "As", "Hf", "Hf", "Hf", "As", "Hf", "As", "As", "Hf", "Al", "As", "As", "As", "Al", "As", "Al", "Al", "Al", "Al", "Al", "Al", "Al", "As", "As", "As", "As", "Al", "As", "Al", "As", "Al", "As", "Al", "As", "Al", "As", "Al", "As", "Al", "As", "Al", "As", "Al", "As", "Al", "As", "Al", "As", "Al", "As", "Al", "As", "Al", "As", "Al", "As", "Al", "As", "Al", "As", "Al", "As", "Al", "As", "Al", "As", "Al", "As", "Al", "As", "Al", "As", "Al", "As", "Al", "As", "Al", "As", "Al", "As", "Al", "As", "As", "As", "As", "As", "Al", "Al", "Al", "Al", "Al", "Al", "Al", "As", "As", "As", "As", "Al", "Hf", "Hf", "As", "Al", "As", "As", "Hf", "Hf", "As", "Al", "Hf", "Hf", "Hf", "Hf", "Hf", "Hf", "Hf", "Hf", "Hf", "Hf", "Hf", "Hf", "Hf", "Hf", "Hf", "Hf", "Hf", "Hf", "Hf", "Hf", "Hf", "Hf", "Hf", "Hf", "Hf", "Hf", "Hf", "Hf", "Hf", "Hf"], "cartesian_positions_angstrom": [[-0.37, 6.103, -14.988], [6.142, 6.272, -14.963], [-3.565, 6.187, -14.949], [2.97, 6.167, -14.954], [-6.772, 6.203, -14.916], [-0.253, 9.079, -14.433], [4.621, 3.563, -14.37], [1.278, 3.575, -14.348], [2.806, 9.152, -14.352], [-2.054, 3.558, -14.221], [6.345, 4.754, -12.625], [1.285, 6.923, -12.62], [-5.15, 7.266, -12.567], [-1.95, 6.894, -12.527], [2.993, 4.62, -12.461], [4.579, 6.868, -12.438], [-0.348, 4.623, -12.398], [-3.845, 4.754, -12.362], [-0.258, 1.451, -12.338], [1.198, 10.264, -12.269], [2.123, 7.131, -10.083], [6.074, 7.06, -10.087], [-6.097, 7.246, -10.052], [-0.019, 5.719, -10.058], [-2.029, 7.185, -9.934], [-4.039, 5.744, -10.013], [0.121, 11.202, -9.991], [3.977, 5.508, -10.01], [-2.014, 2.815, -8.07], [2.029, 8.483, -8.034], [1.984, 2.862, -7.992], [-1.993, 8.532, -7.95], [-0.016, 4.26, -8.079], [-4.024, 4.243, -8.075], [4.021, 4.204, -7.99], [0.027, 9.878, -7.982], [-4.014, 5.676, -6.021], [2.007, 7.095, -6.021], [0.0, 0.0, -6.021], [-2.007, 7.095, -6.021], [0.0, 5.676, -6.021], [-2.007, 1.419, -6.021], [4.014, 5.676, -6.021], [2.007, 1.419, -6.021], [-2.007, 8.514, -4.014], [-4.014, 4.257, -4.014], [2.007, 2.838, -4.014], [0.0, 9.934, -4.014], [2.007, 8.514, -4.014], [0.0, 4.257, -4.014], [-2.007, 2.838, -4.014], [4.014, 4.257, -4.014], [0.0, 0.0, -2.007], [-2.007, 7.095, -2.007], [4.014, 5.676, -2.007], [2.007, 1.419, -2.007], [-4.014, 5.676, -2.007], [2.007, 7.095, -2.007], [0.0, 5.676, -2.007], [-2.007, 1.419, -2.007], [2.007, 2.838, 0.0], [0.0, 9.934, 0.0], [-2.007, 2.838, 0.0], [4.014, 4.257, 0.0], [-2.007, 8.514, 0.0], [-4.014, 4.257, 0.0], [2.007, 8.514, 0.0], [0.0, 4.257, 0.0], [4.014, 5.676, 2.007], [2.007, 1.419, 2.007], [0.0, 5.676, 2.007], [-2.007, 1.419, 2.007], [0.0, 0.0, 2.007], [-2.007, 7.095, 2.007], [-4.014, 5.676, 2.007], [2.007, 7.095, 2.007], [-2.007, 2.838, 4.014], [4.014, 4.257, 4.014], [2.007, 8.514, 4.014], [0.0, 4.257, 4.014], [2.007, 2.838, 4.014], [0.0, 9.934, 4.014], [-2.007, 8.514, 4.014], [-4.014, 4.257, 4.014], [0.0, 5.676, 6.021], [-2.007, 1.419, 6.021], [-4.014, 5.676, 6.021], [2.007, 7.095, 6.021], [4.014, 5.676, 6.021], [2.007, 1.419, 6.021], [0.0, 0.0, 6.021], [-2.007, 7.095, 6.021], [-0.01, 9.826, 7.987], [4.015, 4.189, 7.996], [-4.007, 4.263, 8.05], [-0.001, 4.344, 8.101], [-1.966, 2.887, 7.991], [1.939, 2.858, 8.007], [2.058, 8.488, 8.014], [-2.027, 8.445, 8.039], [4.157, 5.616, 9.942], [-0.068, 11.208, 9.955], [-4.113, 5.62, 10.092], [-6.186, 7.088, 9.995], [6.094, 7.163, 10.004], [2.228, 7.142, 10.053], [-2.066, 7.083, 10.099], [-0.027, 5.587, 10.295], [-0.143, 2.062, 12.152], [4.547, 8.019, 12.153], [4.16, 4.603, 12.2], [1.478, 4.562, 12.208], [-0.405, 10.348, 12.264], [-5.032, 4.613, 12.275], [-5.019, 7.716, 12.336], [1.253, 8.058, 12.328], [-1.668, 4.373, 12.32], [-1.877, 7.712, 12.536], [6.022, 5.724, 14.134], [-6.682, 5.669, 14.173], [-0.19, 5.769, 14.191], [-3.338, 5.642, 14.197], [2.862, 5.796, 14.289], [1.339, 3.022, 14.737], [2.993, 8.742, 14.745], [-3.482, 8.724, 14.739], [-1.848, 2.975, 14.737], [-0.332, 8.77, 14.752], [1.329, 6.944, 16.735], [-1.862, 6.921, 16.702], [4.53, 6.906, 16.736], [-0.273, 1.204, 16.671], [-5.056, 6.885, 16.658], [1.342, 9.994, 17.155], [-1.872, 9.987, 17.119], [-3.474, 4.299, 17.127], [-0.272, 4.301, 17.093], [2.951, 4.295, 17.123], [2.93, 8.195, 19.158], [-0.269, 8.192, 19.149], [-1.879, 2.506, 19.119], [1.354, 2.494, 19.081], [-3.462, 8.191, 19.129], [-5.072, 5.606, 19.601], [-0.264, 11.305, 19.582], [-1.858, 5.564, 19.542], [1.343, 5.543, 19.548], [4.539, 5.608, 19.564]]}, "structure_relaxed_in_r2scan": {"lattice_angstrom": [[8.028, 5.676, 0.0], [-8.028, 5.676, 0.0], [0.07, -2.478, 36.402]], "species": ["Hf", "Hf", "Hf", "Hf", "Hf", "Hf", "Hf", "Hf", "Hf", "Hf", "As", "Hf", "Hf", "Hf", "As", "Hf", "As", "As", "Hf", "Al", "As", "As", "As", "Al", "As", "Al", "Al", "Al", "Al", "Al", "Al", "Al", "As", "As", "As", "As", "Al", "As", "Al", "As", "Al", "As", "Al", "As", "Al", "As", "Al", "As", "Al", "As", "Al", "As", "Al", "As", "Al", "As", "Al", "As", "Al", "As", "Al", "As", "Al", "As", "Al", "As", "Al", "As", "Al", "As", "Al", "As", "Al", "As", "Al", "As", "Al", "As", "Al", "As", "Al", "As", "Al", "As", "Al", "As", "Al", "As", "Al", "As", "Al", "As", "As", "As", "As", "As", "Al", "Al", "Al", "Al", "Al", "Al", "Al", "As", "As", "As", "As", "Al", "Hf", "Hf", "As", "Al", "As", "As", "Hf", "Hf", "As", "Al", "Hf", "Hf", "Hf", "Hf", "Hf", "Hf", "Hf", "Hf", "Hf", "Hf", "Hf", "Hf", "Hf", "Hf", "Hf", "Hf", "Hf", "Hf", "Hf", "Hf", "Hf", "Hf", "Hf", "Hf", "Hf", "Hf", "Hf", "Hf", "Hf", "Hf"], "cartesian_positions_angstrom": [[-0.358, 6.114, -14.99], [6.106, 6.27, -14.988], [-3.598, 6.19, -14.947], [2.964, 6.179, -14.913], [-6.783, 6.203, -14.92], [-0.244, 9.151, -14.5], [4.642, 3.592, -14.432], [1.278, 3.588, -14.368], [2.794, 9.194, -14.348], [-2.09, 3.564, -14.206], [6.363, 4.719, -12.603], [1.252, 6.884, -12.598], [-5.134, 7.328, -12.556], [-1.89, 6.921, -12.546], [3.056, 4.49, -12.421], [4.592, 6.824, -12.36], [-0.346, 4.581, -12.377], [-3.873, 4.779, -12.343], [-0.237, 1.521, -12.295], [1.093, 10.263, -12.273], [2.128, 7.109, -10.093], [6.123, 7.036, -10.057], [-6.096, 7.255, -10.033], [-0.066, 5.754, -10.092], [-2.112, 7.184, -9.94], [-4.073, 5.721, -10.016], [0.153, 11.226, -9.951], [3.991, 5.464, -10.02], [-1.999, 2.817, -8.083], [2.031, 8.468, -8.052], [1.979, 2.881, -8.004], [-1.998, 8.531, -7.966], [-0.023, 4.298, -8.081], [-4.022, 4.232, -8.058], [4.021, 4.211, -7.968], [0.03, 9.865, -7.966], [-4.014, 5.676, -6.021], [2.007, 7.095, -6.021], [0.0, 0.0, -6.021], [-2.007, 7.095, -6.021], [0.0, 5.676, -6.021], [-2.007, 1.419, -6.021], [4.014, 5.676, -6.021], [2.007, 1.419, -6.021], [-2.007, 8.514, -4.014], [-4.014, 4.257, -4.014], [2.007, 2.838, -4.014], [0.0, 9.934, -4.014], [2.007, 8.514, -4.014], [0.0, 4.257, -4.014], [-2.007, 2.838, -4.014], [4.014, 4.257, -4.014], [0.0, 0.0, -2.007], [-2.007, 7.095, -2.007], [4.014, 5.676, -2.007], [2.007, 1.419, -2.007], [-4.014, 5.676, -2.007], [2.007, 7.095, -2.007], [0.0, 5.676, -2.007], [-2.007, 1.419, -2.007], [2.007, 2.838, 0.0], [0.0, 9.934, 0.0], [-2.007, 2.838, 0.0], [4.014, 4.257, 0.0], [-2.007, 8.514, 0.0], [-4.014, 4.257, 0.0], [2.007, 8.514, 0.0], [0.0, 4.257, 0.0], [4.014, 5.676, 2.007], [2.007, 1.419, 2.007], [0.0, 5.676, 2.007], [-2.007, 1.419, 2.007], [0.0, 0.0, 2.007], [-2.007, 7.095, 2.007], [-4.014, 5.676, 2.007], [2.007, 7.095, 2.007], [-2.007, 2.838, 4.014], [4.014, 4.257, 4.014], [2.007, 8.514, 4.014], [0.0, 4.257, 4.014], [2.007, 2.838, 4.014], [0.0, 9.934, 4.014], [-2.007, 8.514, 4.014], [-4.014, 4.257, 4.014], [0.0, 5.676, 6.021], [-2.007, 1.419, 6.021], [-4.014, 5.676, 6.021], [2.007, 7.095, 6.021], [4.014, 5.676, 6.021], [2.007, 1.419, 6.021], [0.0, 0.0, 6.021], [-2.007, 7.095, 6.021], [-0.018, 9.829, 7.973], [4.007, 4.187, 7.983], [-3.995, 4.284, 8.041], [-0.009, 4.391, 8.129], [-1.957, 2.906, 7.996], [1.916, 2.884, 8.009], [2.062, 8.516, 8.014], [-2.033, 8.437, 8.068], [4.14, 5.63, 9.916], [-0.078, 11.221, 9.934], [-4.153, 5.648, 10.082], [-6.208, 7.078, 9.951], [6.065, 7.151, 9.977], [2.235, 7.164, 10.03], [-2.091, 7.104, 10.161], [-0.028, 5.603, 10.404], [-0.102, 2.062, 12.072], [4.535, 8.037, 12.112], [4.136, 4.62, 12.161], [1.534, 4.504, 12.196], [-0.39, 10.391, 12.234], [-5.013, 4.648, 12.229], [-4.944, 7.698, 12.274], [1.229, 8.09, 12.286], [-1.672, 4.326, 12.318], [-1.863, 7.816, 12.569], [6.029, 5.669, 14.17], [-6.674, 5.664, 14.133], [-0.16, 5.719, 14.173], [-3.311, 5.59, 14.208], [2.893, 5.752, 14.3], [1.361, 2.999, 14.741], [2.995, 8.709, 14.723], [-3.494, 8.688, 14.743], [-1.849, 2.919, 14.723], [-0.316, 8.756, 14.764], [1.348, 6.907, 16.69], [-1.865, 6.88, 16.675], [4.545, 6.849, 16.712], [-0.267, 1.149, 16.655], [-5.037, 6.828, 16.627], [1.352, 9.944, 17.154], [-1.876, 9.928, 17.156], [-3.464, 4.233, 17.112], [-0.275, 4.254, 17.05], [2.957, 4.25, 17.106], [2.917, 8.148, 19.141], [-0.27, 8.147, 19.116], [-1.869, 2.464, 19.085], [1.36, 2.465, 19.031], [-3.465, 8.152, 19.097], [-5.068, 5.561, 19.568], [-0.256, 11.262, 19.558], [-1.854, 5.501, 19.517], [1.347, 5.487, 19.523], [4.531, 5.565, 19.538]]}}], "notes_on_the_results": {"notes": ["in cells 1 and 2 the two interfaces together are rich in the semiconductor's anions, as the search could choose among a face's endings and add atoms; a real contact with fewer to draw on could have another barrier", "in 1 of its 2 cells the two crystals have mixed, so the interface isn't abrupt: the barrier there is that of the mixed layer found, and not of the contact's own crystal and face, and the interface energy includes the heat of that reaction, as far as this thin cell and short search let it go", "the search could add or remove atoms at the chemical potentials given, as if from a reservoir, and the interface energy includes what that gained; had the two crystals been their only source, with pure elements left over, the same cells would give 0.28 J/m², or less if those elements reacted in turn"]}, "run_times": ["structure search with the learned potential PET-MAD, 4 runs (128 to 177 atoms): 469 to 937 s each on 16 vCPUs (AMD EPYC).", "r²SCAN relaxation in our DFT code, 2 runs (148 to 159 atoms): 321 to 776 s each on 16 vCPUs (AMD EPYC).", "r²SCAN single point in our DFT code (159 atoms): 500 s on 60 vCPUs (AMD EPYC).", "r²SCAN single point in our DFT code (148 atoms): 224 s on 60 vCPUs (Intel Xeon)."]}